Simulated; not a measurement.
{"formula": "MgWO4", "space_group": "P2/c", "property": "the elastic constants, and the bulk, shear and Young's moduli", "method": {"name": "small strains, starting from the crystal as relaxed in BLYP", "program": "our DFT code", "run_in": "BLYP", "as_run": ["Our DFT code strained the relaxed crystal, in BLYP."], "in_general": "The cell is strained slightly along each independent direction, its atoms are relaxed, and the elastic constants are read from the stresses, in the ground state's own method and magnetic order. The moduli are Hill's means for a dense polycrystal at 0 K. They say how a perfect crystal gives at first, and nothing of when it yields or breaks. Our DFT code, VASP or ABINIT gives the forces and stresses, and our own scripts fit the constants to them. Outside our DFT code they also relax the atoms, and they correct VASP's stress for its cutoff."}, "notes": ["Our DFT code strained the relaxed crystal, in BLYP."], "caution": "Some of these results are doubtful; see the notes after them.", "structure": {"cell": {"a": 4.762, "b": 5.814, "c": 5.014, "beta": 90.63}, "sites": [["Mg", "2e", 0, 0.1724, 0.25], ["W", "2f", 0.5, 0.6816, 0.25], ["O", "4g", 0.243, 0.1259, 0.6003], ["O", "4g", 0.2855, 0.3909, 0.0626]], "relaxed_in": "BLYP", "starting_structure": "a measured one from the Crystallography Open Database"}, "values": {"bulk_modulus_in_GPa": 125, "shear_modulus_in_GPa": 50, "Young's_modulus_in_GPa": 132}, "notes_on_the_results": {"notes": ["Elastic constants in GPa (atoms relaxed under strains of about 1%, x along a and y in the plane of a and b): C₁₁ = 203, C₁₂ = 78.2, C₁₃ = 85.0, C₂₂ = 188, C₂₃ = 82.4, C₃₃ = 260, C₄₄ = 58.5, C₅₅ = 78.1, C₆₆ = 25.1, C₁₅ = 10.0, C₂₅ = 1.0, C₃₅ = 15.6, C₄₆ = −21.0.", "A polycrystal, by Hill's mean: bulk modulus 125 GPa, shear modulus 49.7 GPa, Young's modulus 132 GPa, Poisson's ratio 0.32. The crystal is so anisotropic that the mean is only a rough guide, since Reuss's and Voigt's bounds put the shear modulus between 40.0 and 59.4 GPa."]}, "run_times": {"this_calculation": ["Our DFT code, BLYP relaxation in a fixed cell for the elastic constants, 9 runs (12 atoms, 150 k-points): from 3 s (2 steps) to 20 s (6 steps) on 16 vCPUs, summing to 1.7 min."]}}